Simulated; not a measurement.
{"formula": "Ca2BiSb2", "space_group": "P4/mbm", "property": "Bader charges", "method": {"name": "r²SCAN+rVV10, with Bader's analysis of the density", "program": "our DFT code", "known_error": "In our tests on over 100 crystals, our DFT code's and VASP's mean charges of an element differed by 0.01 e in the median, and by about 0.3 e at most, in perchlorates, where our DFT code's match a calculation with all the electrons."}, "notes": ["A Bader charge is not an oxidation state: in a salt it's usually smaller, and in an alloy it also counts how the atoms share the space.", "Our own script averages the atoms' charges, and gives any maximum of the density on a bond between two like atoms of a non-metal or metalloid to those atoms.", "Electrons between the atoms, as in an electride, count as an atom's unless the density has a maximum there.", "The values leave out spin–orbit coupling."], "caution": "The crystal's structure or ground state is in some doubt; see the notes after the results.", "structure": {"cell": {"a": 8.425, "c": 4.245}, "sites": [["Ca", "4g", 0.1486, 0.6486, 0], ["Bi", "2b", 0, 0, 0.5], ["Sb", "4h", 0.3448, 0.8448, 0.5]], "relaxed_in": "r²SCAN+rVV10", "starting_structure": "a calculated one from the Alexandria database"}, "values": {"mean_charges_e": {"Ca": 1.4, "Bi": -0.09, "Sb": -1.35}, "mean_basin_volumes_Å3": {"Ca": 15.3, "Bi": 37.5, "Sb": 41.3}}, "ground_state": {"method": "r²SCAN+rVV10", "program": "our DFT code", "energy_above_hull_meV_per_atom": 82, "magnetic_order": "none"}, "notes_on_the_results": {"notes": ["The remaining notes are on the crystal's structure and ground state.", "Another structure of this formula, one built by analogy with a form of Ba₂BiSb₂, in space group Immm, lies 39 meV per atom below the crystal."]}, "run_times": {"this_property": ["Our DFT code, r²SCAN+rVV10 single point with Bader charges (10 atoms, 300 k-points): 45 s on 4 vCPUs (Intel Xeon)."]}}